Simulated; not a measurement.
{"formula": "Gd2Zr2O5Se2", "space_group": "I4/mmm", "property": "magnetic ordering temperature, exchange couplings and magnons", "method": {"name": "r²SCAN fit to collinear orders' energies, with a classical Monte Carlo", "program": "The DFT code and UppASD 6.0.2", "known_error": "Our tests had too few crystals with such spins to give its error."}, "notes": ["These values belong to the calculated collinear order, which may well not be the real one, and another order would have others.", "The couplings are from the energies of collinear orders, with the relaxed crystal held. 11 runs were made, in cells of up to 22 atoms. The k-meshes have 32 to 49 points.", "The model leaves out anisotropy, which can hold a collinear order against a small gain.", "The Curie–Weiss temperature is much rougher than an ordering temperature, and can have the wrong sign where couplings compete.", "A coupling's neighbours are the number of such pairs that an atom of its first site has, on average.", "With the same couplings, quantum spins S would have mean-field and Curie–Weiss temperatures (S + 1)/S times as large as these classical ones.", "The model leaves out the spins' dipolar energy, which matters where they order at a few kelvin.", "The remaining notes are on the crystal's structure and ground state.", "The gap in r²SCAN is typically 20 to 30% too narrow, by our tests.", "r²SCAN can choose the wrong magnetic order, or give one to a crystal that really has none."], "caution": "Some of these results are doubtful; see the notes after them.", "structure": {"cell": {"a": 3.983, "c": 24.544}, "sites": [["Gd", "4e", 0, 0, 0.3335], ["Zr", "4e", 0, 0, 0.0797], ["O", "2a", 0, 0, 0], ["O", "8g", 0, 0.5, 0.1034], ["Se", "4e", 0, 0, 0.2064]], "relaxed_in": "r²SCAN", "starting_structure": "a calculated one from the Alexandria database"}, "values": {"neel_temperature_K": null, "mean_field_temperature_K": null, "curie_weiss_temperature_K": -7.0, "model_keeps_the_order": false, "magnon_bandwidth_meV": null, "mean_spins_with_what_they_induce_μB": {"Gd": 7.0}, "chief_couplings": [{"pair": "Gd–Gd", "distance_Å": 3.98, "neighbours": 4, "spins": "half opposed", "J_meV": -0.25}, {"pair": "Gd–Gd", "distance_Å": 4.97, "neighbours": 4, "spins": "half opposed", "J_meV": 0.34}, {"pair": "Gd–Gd", "distance_Å": 5.63, "neighbours": 4, "spins": "opposed", "J_meV": -0.54}]}, "ground_state": {"method": "r²SCAN", "program": "dft", "energy_above_hull_meV_per_atom": 25, "magnetic_order": "antiferromagnetic"}, "notes_on_the_results": {"notes": ["They are fitted to E = −Σ J e·e over pairs of unit vectors, so a positive J favours parallel spins. There are 4 couplings, out to 8.2 Å, which take in those of longer bonds. Of the couplings, 1 is too small to tell from none, and taken as none. The fit has no separate term for 2 bonds within that reach, the shortest at 7.51 Å, so their couplings are either missing or taken in by others. The model lacks a coupling between spins two steps apart along a row of neighbours, at 8.0 Å, which no order in a merely doubled cell can show. The fit misses the energies by 0.01 meV per spin, where those energies span 3.4 meV per spin.", "All of one atom's couplings add up to: Gd +2.17 meV. In such a sum each counts as positive where it favours this order. In the model, parallel spins lie 2.0 meV per spin above this order, with the structure held.", "Cooled in UppASD, the model ends in a spiral or canted state, 0.04 meV per spin below this order. That gain is 3.8% of the cooled state's energy. In that state the Gd–Gd pairs at 4.97 Å that are opposed in this order have a mean cosine of +0.13, and the Gd–Gd pairs at 4.97 Å that are parallel in this order have a mean cosine of +0.13.", "In a classical Monte Carlo (UppASD) the cooled state orders at 3.7 K, against 8.7 K in mean field. Since that state isn't the collinear order that was calculated, neither of its temperatures is given as a value. In one direction its order has next to no stiffness, since its layers or chains are hardly coupled or since couplings cancel, and a lone layer or chain of such spins never quite orders. So the Monte Carlo's figure is only an estimate: the temperature at which the order spreads across the finite sample that was simulated, or across one of its layers. Whether and where the real crystal orders would depend on its anisotropy and on quantum fluctuations, which are left out."]}, "run_times": {"this_property": ["r²SCAN single point, 3 runs (22 atoms, 36 k-points, spin-polarised): 7 to 19 s each on 16 vCPUs (Intel Xeon), summing to 40 s.", "r²SCAN single point, 8 runs (spin-polarised): from 13 s (11 atoms, 49 k-points) to 41 s (22 atoms, 32 k-points) on 4 vCPUs (Intel Xeon), summing to 3.9 min.", "UppASD, classical Heisenberg Monte Carlo temperature scan with the model's ground state (4 spins and 24 couplings per cell, supercells of some thousands of spins): 32 s on 16 vCPUs (AMD EPYC).", "Together these used 35 vCPU-minutes."]}}